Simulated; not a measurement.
{"fragment": "cyclo[CH(SiCl2)CHCHCHCH]", "formula": "SiC5H5Cl2", "face": "NiSi₂(111)", "about": "Part of a network of reactions for the thermal atomic layer deposition of NiSi2 on itself. The slab was cut from the crystal at rev-vdW-DF2's lattice (a = 5.437 Å), and is 10.9 Å thick, with its lowest 50% of atoms held and Si outermost. In rev-vdW-DF2 it had the lowest surface energy of 18 endings of 9 low-index faces that aren't polar, each in its smallest cell, at chemical potentials midway between those of the film's equilibria with its two neighbouring solids. In rev-vdW-DF2's tests of this slab with Cl, CO and an adatom, a finer k-mesh than the energies' moved an energy of adsorption by up to 0.02 eV (2.5%), a wider cell (where the site was the same) by 0.009 eV (1.1%), and more held layers by 0.01 eV (1.2%), where the percentages are of those energies' mean size.", "method": "Plane-wave PAW DFT. rev-vdW-DF2 made the structures and vibrations, from starts that learned potentials proposed, and r²SCAN+rVV10, optB88-vdW and RPBE are single points on those structures. optB88-vdW is close kin to rev-vdW-DF2, so their agreement shows little, and RPBE has no dispersion, so it binds large fragments too weakly. A star marks what is adsorbed. Each fragment is alone in its cell on a clean face, where a film that grows is crowded and rough. Energies are electronic, with no zero-point energy unless they say so. The slab is Ni36Si72, with its lowest 54 atoms held, in a cell of 1.15 nm² by 27.5 Å, with a dipole correction. Its k-mesh is 2×2 shifted for structures and 3×3 shifted for energies, which are extrapolated from a Gaussian smearing of 0.2 eV. Each energy had a search for lower electronic states. rev-vdW-DF2's also tested for a magnet, and the other methods have spin only where it found one. Free molecules and solids were relaxed in rev-vdW-DF2 too, in cells and meshes of their own, and each method has one cutoff for them and the slab. Atoms count as bonded within 1.22 times the sum of their covalent radii plus 0.1 Å, and hollows of different stacking aren't told apart. Wavenumbers are with the slab held still, so by the reduced mass the stretch of a bond to one of its atoms is too low, by up to about half where that atom is much the lighter.", "search": "The learned potential PET-MAD relaxed 112 starts, which were made by docking it at random sites. It then tried 96 changes to the lowest. Another learned potential relaxed 144 more starts. DFT relaxed 2 of the proposed structures.", "known_errors": ["Against 9 binding energies of H, O and small molecules on Ru, Rh and Ir, derived from measurements, the mean absolute error was 0.33 eV (29% of the mean size) in rev-vdW-DF2, 0.49 (43%) in r²SCAN+rVV10, 0.33 (29%) in optB88-vdW and 0.29 (25%) in RPBE. In rev-vdW-DF2, all of them were too strong. RPBE's error is mostly that of NH₃ and two alkanes, which it binds too weakly or not at all. In rev-vdW-DF2, 7 differences between them of over 0.2 eV (0.61 on average) were 25% off, and 100% had the right sign. So rev-vdW-DF2 missed our pass mark (0.2 eV and 25%, with differences under 50% off and 85% right in sign). Trends between faces are barely tested. No measured case had a halogen, a precursor or a large ligand, or was on Mo or a compound.", "A random 75 early fragments were searched again, about three times as hard and from another seed. In rev-vdW-DF2 that found a state over 0.1 eV lower (3% of a mean formation energy) in 6 of them, by at most 0.8 eV. The larger ones among them had had about 50 to 65 starts on PET-MAD, where later ones have 112."], "first_starts_that_became_something_else_on_PET-MAD": {"cyclo[CH(SiCl)CHCHCHCH]* + Cl*": 10, "cyclo[CCHCH(SiCl2)CHCH]* + H*": 3, "(Cp)* + SiCl2*": 1, "[CH]1[CH][CH]2[Si][CH]2[CH]1* + 2 Cl*": 1, "others": 2}, "formation_energy_eV": {"reaction": "2 HCl(g) + SiH4(g) + 5 CH4(g) → cyclo[CH(SiCl2)CHCHCHCH]* + 10.5 H2(g)", "rev-vdW-DF2": 2.54, "r²SCAN+rVV10": 3.02, "optB88-vdW": 2.39, "RPBE": 4.88, "range": "2.49 eV, 78% of their mean size (0.63 eV without RPBE)", "signs": "agree"}, "in_rev-vdW-DF2": {"bonded": "Si to 1 Si; C to 1 Si (×2)", "bonds_to_the_slab_Å": {"Si2–Si(s)": [2.3], "C6–Si(s)": [2.01], "C12–Si(s)": [2.01]}, "own_bonds_Å": {"Cl1–Si2": 2.08, "Si2–Cl3": 2.09, "Si2–C4": 1.88, "C4–C6": 1.56, "C6–C8": 1.5, "C8–C10": 1.36, "C4–C12": 1.56, "C10–C12": 1.5}, "bader_charge_e": -1.17, "bader_charges_e": {"Cl1": -0.75, "Si2": 1.94, "Cl3": -0.75, "C4": -0.66, "C6": -0.52, "C8": -0.05, "C10": -0.05, "C12": -0.52}, "work_function_eV": {"clean": 4.74, "with_it": 4.68}, "largest_move_of_a_slab_atom_Å": 0.19, "poses_and_their_eV_above_it_on_the_structures_mesh": [["Si to 1 Si; C to 1 Si (×2)", 0.0], ["Si to 1 Si; C to 1 Si (×2)", 0.07]], "structure_Å": "Cl1 0.00 0.00 3.15; Si2 -1.66 0.73 2.12; Cl3 -3.33 0.01 3.13; C4 -1.65 2.60 2.40; H5 -1.65 2.59 3.51; C6 -2.88 3.49 2.05; H7 -3.78 3.22 2.62; C8 -2.33 4.84 2.38; H9 -2.96 5.72 2.55; C10 -0.97 4.84 2.38; H11 -0.34 5.71 2.55; C12 -0.42 3.49 2.04; H13 0.48 3.21 2.62; Si(s) -1.65 0.09 -0.09; Si(s) -3.46 3.43 0.13; Si(s) 0.16 3.43 0.12"}, "run_times": ["a search for a fragment's poses with the learned potential PET-MAD (121 atoms): 1,384 s on 16 vCPUs (AMD EPYC).", "relaxations with a learned potential, and not DFT (121 atoms): 33 s on one shared H100.", "rev-vdW-DF2 relaxation of a slab, 3 runs (108 to 121 atoms): 33 to 123 s each on 16 vCPUs (AMD EPYC).", "rev-vdW-DF2 single point on a slab, with a search for lower electronic states, 3 runs (108 to 121 atoms): 26 to 391 s each on 16 vCPUs (AMD EPYC).", "r²SCAN+rVV10 single point on a slab, with a search for lower electronic states, 2 runs (108 to 121 atoms): 128 to 252 s each on 16 vCPUs (AMD EPYC).", "optB88-vdW single point on a slab, with a search for lower electronic states, 2 runs (108 to 121 atoms): 47 to 79 s each on 16 vCPUs (AMD EPYC).", "RPBE single point on a slab, with a search for lower electronic states, 2 runs (108 to 121 atoms): 45 to 84 s each on 16 vCPUs (AMD EPYC).", "rev-vdW-DF2 force constants of an adsorbate by finite differences in the DFT code, 3 runs (121 atoms): 382 to 851 s each on 16 vCPUs (AMD EPYC)."]}